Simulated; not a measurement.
{"series": "adsorption of a growth species, as the crystal changes (reaction: InCH₃(g) → InCH₃*; face: (0001)-2×2 with metal adatoms; cover: none)", "what_changes": "the crystal", "about": "These values are gathered from the members' own records, and the series may have further members that aren't given here. A pair of members is compared in the methods that have both. The methods disagree on it if two put it in opposite orders, each by more than any stated margin, and it's otherwise too close to tell if one is within that margin. Signs are counted likewise. A percentage is null where the mean size is within the margin. Agreement between methods doesn't show that they're right.", "quantities": [{"quantity": "the adsorption energy, in eV", "methods_and_checks": ["Plane-wave PAW DFT on slabs in the DFT code, with no zero-point terms. A learned potential proposed the structures, r²SCAN+rVV10 converged them, and any other method is a single point on those. This sort of step hasn't been checked against measurements. Where 17 of our saddles' energies from the gas were set against experiments, mostly for small molecules on silicon and metals, r²SCAN+rVV10 was off by 0.38 eV on average (70% of their mean size), and too low in 16. On the same structures the error was 0.30 eV (55%) in rev-vdW-DF2, 0.28 eV (51%) in RPBE. RPBE has no dispersion term, so can put a state that dispersion binds, as it does a large adsorbed molecule, far too high. The methods' agreement is therefore also counted without it."], "members": [{"member": "AlN", "r²SCAN+rVV10": -2.57, "HSE06-D3(BJ)": -2.77, "rev-vdW-DF2": -2.27, "RPBE": -1.75}, {"member": "GaN", "r²SCAN+rVV10": -2.59, "HSE06-D3(BJ)": -2.68, "rev-vdW-DF2": -2.19, "RPBE": -1.61}, {"member": "InN", "note": "The program warned of one of its states in HSE06-D3(BJ).", "r²SCAN+rVV10": -2.63, "HSE06-D3(BJ)": -2.72, "rev-vdW-DF2": -2.38, "RPBE": -1.89}], "agreement": {"margin": 0.03, "all methods but RPBE": {"on_each_member's_sign": {"agree": 3, "disagree": 0}, "on_each_pair's_order": {"agree": 1, "disagree": 1, "too_close_to_tell": 1}}, "all methods": {"on_each_member's_sign": {"agree": 3, "disagree": 0}, "on_each_pair's_order": {"agree": 1, "disagree": 1, "too_close_to_tell": 1}}, "HSE06-D3(BJ) against r²SCAN+rVV10": {"on_each_member's_sign": {"agree": 3, "disagree": 0}, "on_each_pair's_order": {"agree": 1, "disagree": 1, "too_close_to_tell": 1}, "mean_difference": -0.127, "mean_absolute_difference_as_percent_of_the_mean_size": 4.9, "mean_absolute_difference_in_changes_between_members_as_percent_of_their_mean_size": 183.3}, "rev-vdW-DF2 against r²SCAN+rVV10": {"on_each_member's_sign": {"agree": 3, "disagree": 0}, "on_each_pair's_order": {"agree": 2, "disagree": 0, "too_close_to_tell": 1}, "mean_difference": 0.317, "mean_absolute_difference_as_percent_of_the_mean_size": 12.2, "mean_absolute_difference_in_changes_between_members_as_percent_of_their_mean_size": 250.0}, "RPBE against r²SCAN+rVV10": {"on_each_member's_sign": {"agree": 3, "disagree": 0}, "on_each_pair's_order": {"agree": 2, "disagree": 0, "too_close_to_tell": 1}, "mean_difference": 0.847, "mean_absolute_difference_as_percent_of_the_mean_size": 32.6, "mean_absolute_difference_in_changes_between_members_as_percent_of_their_mean_size": 400.0}}}]}